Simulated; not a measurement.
{"formula": "Sr2Co5B4", "space_group": "Fmmm", "property": "orbital make-up of the electronic states", "method": {"name": "r²SCAN, with Löwdin's projections of the states", "program": "our DFT code", "known_error": "In our tests on 61 crystals, our DFT code and VASP agreed within 0.05 eV on a centre and 1 point on a share nine times in ten, but another choice of orbitals often changes a share by 10 to 60% of itself, and typically moves a centre by 0.1 eV, or by 0.3 for an early metal's d and 0.7 for a metal's p."}, "notes": ["Our DFT code projects the states on free atoms' orbitals, made orthogonal by Löwdin's method, and our own script averages over energy, so counts and shares are approximate.", "A shell's centre is the mean energy of the middle 80% of its filled states, over all its element's atoms, and its marks are the means around their 10% and 90% points. Its count includes its share of the bonds, so a formally empty shell has one too.", "Energies are from the Fermi level, and states are counted down to −12 eV, or −17 for B 2p. A shell may have gaps between its marks, so its centre is a mean and needn't be a level. Weight in a distant band can pull a mark far out, and the centre too.", "Densities of states are of both spins, and are converged to about 5%, except beside narrow peaks and in dips. Those at the Fermi level are averaged over about 0.1 eV, so beside a steep edge they take in its tail.", "The rest of the states lies in shells that aren't named, such as most elements' outer s, or in no orbital, as between the atoms. Most metals' empty p shells aren't projected on, so their neighbours' counts and shares take in part of that weight.", "The empty d shell of Sr is projected on for the shares, and not for the counts.", "The d shell of Sr is wide enough to take in part of the neighbours' states, so its weight at the Fermi level can be too high.", "The remaining notes are on the crystal's structure and ground state.", "r²SCAN puts the magnetic metals Cr, Fe and Co too low in energy beside many of their compounds, so one that has been made can seem unstable, most of all where that element is among its competing phases."], "caution": "The crystal's structure or ground state is in some doubt; see the notes after the results.", "values": {"filled_shells": {"Co 3d": {"electrons_per_atom": 7.9, "centre_eV": -1.8, "lower_mark_eV": -4.0, "upper_mark_eV": -0.6}, "B 2p": {"electrons_per_atom": 2.7, "centre_eV": -3.3, "lower_mark_eV": -5.8, "upper_mark_eV": -1.2}}, "states_at_the_fermi_level_per_eV_per_atom": 0.45, "mean_states_per_eV_per_atom_in_ranges_from_the_fermi_level": {"−1.5 to 0 eV": 1.32, "−0.3 to 0 eV": 0.58, "0 to 0.3 eV": 0.28, "0 to 1.5 eV": 0.38}, "shares_at_the_fermi_level_percent": {"Co 3d": 62, "B 2p": 23, "Sr 4d": 8, "the rest": 7}, "states_at_the_fermi_level_per_eV_per_atom_of_its_element": {"Sr 4d": 0.19, "Co 3d": 0.61, "B 2p": 0.28}}, "structure": {"cell": {"a": 5.18, "b": 9.679, "c": 10.495}, "sites": [["Sr", "8i", 0, 0, 0.3541], ["Co", "4a", 0, 0, 0], ["Co", "8e", 0.25, 0.25, 0], ["Co", "8f", 0.25, 0.25, 0.25], ["B", "16m", 0, 0.1674, 0.1258]], "relaxed_in": "r²SCAN", "starting_structure": "a calculated one from the Alexandria database"}, "ground_state": {"method": "r²SCAN", "program": "our DFT code", "energy_above_hull_meV_per_atom": 112, "magnetic_order": "ferrimagnetic", "kind_of_order_is_decided_in_this_method": false}, "notes_on_the_results": {"notes": ["Within 1.5 eV of the Fermi level the density of states, per eV and atom and averaged over about 0.1 eV, is highest (2.05) at −0.85 eV. It stays above half of that from −1.58 to −0.43 eV, which reaches beyond those 1.5 eV. Within 1.5 eV of the Fermi level it is lowest (0.11) at +0.35 eV.", "The remaining notes are on the crystal's structure and ground state.", "The magnetic order is undecided, since the lowest states are too close to rank with confidence. DFT often gives a metal weak moments that the real one lacks, so this one's may not be real."]}, "run_times": {"this_property": ["Our DFT code, r²SCAN single point with density of states, 2 runs (11 atoms, 9×9×9 k-mesh, 16×16×16 k-mesh for the density of states, spin-polarised): 1.8 to 2.2 min each on 16 vCPUs.", "Of these, the runs added for the analysis of the shells (methods run: r²SCAN) used 35 vCPU-minutes.", "Of these, the runs added for the analysis of the Fermi level (methods run: r²SCAN) used 29 vCPU-minutes.", "A calculation may also rest on runs that weren't added for it."]}}